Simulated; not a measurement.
{"title": "the first reaction of Cl₂ near the Ge–Ge back bond of (*Ge)(*GeH)₂GeCl, on Ge(110), with one H on each top Ge atom", "sort": "an etchant's first reaction at a bond", "process": "chemical etching, by neutral molecules or atoms in a vacuum, with no ions, light or solvent", "equation": "the surface + Cl₂(g) → Cl (on a further Ge56) + Cl (on the site's own Ge49 and its neighbour Ge55), with the surface's Ge37–Ge56 and Ge49–Ge55 parted", "notation": "A star marks an atom that is bound to the rest of the solid, a dot a dangling bond, and (g) one molecule or atom in the gas.", "surface": "Ge(110), with one H on each top Ge atom. On the reacting Ge atom, Cl took the place of H.", "molecules": ["Cl₂, chlorine"], "method": {"slab": "The slab was cut from the bulk crystal, with 5 atomic layers and an H-capped back. The lowest layer and its H are held. For this record DFT relaxed all but the 24 held atoms of the slab's 84 (Ge₆₀H₂₃Cl), in a periodic cell of 12.00 by 11.31 Å at 90° (1.36 nm²) that is 27.5 Å high.", "dft": "Plane-wave PAW DFT, with a cutoff of 510 eV (around which the plane waves fade out), a 2×2 mesh of k-points shifted from Γ by 0.5 and 0.5 of a step, Gaussian smearing of 0.01 eV and a dipole correction. Each gas is one molecule in a box, at the same cutoff. Structures were converged on r²SCAN+rVV10's own forces, to 0.03 eV/Å unless a doubt says otherwise, by our optimiser, in which a learned potential only chooses the next point. Each energy is then a single point with a search for lower electronic states, magnetic ones included. The values in HSE06-D3(BJ), rev-vdW-DF2 and RPBE are such single points on r²SCAN+rVV10's structures, and not those methods' own minima or saddles. RPBE has no dispersion term, so can put a state that dispersion binds, as it does a large adsorbed molecule, far too high.", "search": "Paths were searched with the potential PET-MAD (PET-MAD-S 1.6, learned from r²SCAN without spin), with D3(BJ) added. From 3 choices of reacting atoms it relaxed 138 poses with the bonds half made, tried to climb from 19 of them to saddles, and drove the bonds from 10 other starts, and found 14 paths, repeats included. The choices were of these sorts: end on; side on. 7 of the lowest paths were then tried in DFT. The record gives one that runs downhill from the gas if there is one, and otherwise the lowest, preferring those without side reactions. Each saddle has a negative curvature in DFT, and was followed down on both sides. A lower path, or another reaction altogether, may exist. Any barrier between the gas and the path's start wasn't searched for in DFT. Beside those counts, a second search from 40 new starts, with another learned potential, offered DFT two further paths. The path that is given came from it. Paths that begin after some other reaction were refused.", "zero_point_terms": "They are harmonic, from the vibrations of 11 atoms at and around the reacting bonds, with all the others held.", "warnings": "The optimiser's points go through the program's interface for dynamics, which can warn of a trajectory's energy whenever the search jumps to an unrelated structure. A real change of electronic state at a given structure shows against its single point, and is then listed as a doubt."}, "known_errors": ["Where 17 saddles from the same search were set against experiments, mostly for small molecules on silicon and metals, r²SCAN+rVV10's energy from the gas was off by 0.38 eV on average (70% of their mean size), and too low in 16. Against seven measured activation energies of eliminations from silanes, halodisilanes and germanes in the gas, r²SCAN+rVV10 with zero-point terms was off by 0.18 eV on average (8%), and missed our mark on the changes between like reactions (0.28 eV off, or about 100% of their mean size). On those molecules ωB97M-V (7%) and CCSD(T) (5%) met our marks. The highest step of one atom's removal didn't predict the measured activation energies of eight whole etches of Si and SiO₂, and missed our mark. Three of those, all by halogens or their atoms, had a stage for which no path to a stable product was found, and the other five were off by 0.8 eV on average (about 80%).", "In a random 44 steps with a whole barrier, a harder search from another seed moved that by a mean 0.04 eV (3%), and lowered no highest saddle by over 0.05 eV, but in two it found only a barrier 0.3 or 0.5 eV (5 or 48%) higher. Of eight with a partial or stray path, it lowered one by 1.05 eV (75% of those barriers' mean). Of 11 with no barrier, it gave a saddle in one. ", "Energies are electronic ones, extrapolated to no smearing, with no zero-point, thermal or entropy terms and no spin–orbit coupling. They hold for this slab and coverage, and the slab's size wasn't varied for this case.", "Only this bond was searched, so the etchant may react more easily at another. "], "doubts": ["Some of these results are doubtful; see the notes after them."], "reacting_bonds": {"mechanism_searched": "A search for the cleavage of just this bond found no path from the whole etchant and surface. So this one asked only for one Cl–Cl bond's parting beside it, and the equation tells what followed.", "how_the_search_began": "end on", "bonds_to_break": ["Cl85–Cl86"], "pairs_that_the_search_drew_together": ["Ge49–Cl85"]}, "outcome": "One saddle was found on the path.", "values": [{"quantity": "barrier", "definition": "The energy of the saddle less that of the adsorbed complex. The path itself starts 0.04 eV above the latter, and no barrier between those two was calculated.", "eV": {"r²SCAN+rVV10": 0.6, "HSE06-D3(BJ)": 0.82, "rev-vdW-DF2": 0.43, "RPBE": 0.61}, "agreement": "The slab's 3 methods with dispersion span 0.39 eV, or 65% of r²SCAN+rVV10's value.", "zero_point_term_to_add_eV": {"r²SCAN+rVV10": -0.01}}, {"quantity": "saddle's energy from the gas", "definition": "The energy of the saddle less that of the reactants apart. It's negative where the saddle lies below the gas's level.", "eV": {"r²SCAN+rVV10": 0.32, "HSE06-D3(BJ)": 0.55, "rev-vdW-DF2": 0.15, "RPBE": 0.71}, "agreement": "The slab's 3 methods with dispersion agree on the sign, and span 0.40 eV, or 125% of r²SCAN+rVV10's value. RPBE, without dispersion, has the same sign as r²SCAN+rVV10.", "zero_point_term_to_add_eV": {"r²SCAN+rVV10": 0.01}}, {"quantity": "reverse barrier", "definition": "The energy of the saddle less that of the path's end.", "eV": {"r²SCAN+rVV10": 1.08, "HSE06-D3(BJ)": 1.25, "rev-vdW-DF2": 0.97, "RPBE": 0.88}, "agreement": "The slab's 3 methods with dispersion span 0.28 eV, or 26% of r²SCAN+rVV10's value.", "zero_point_term_to_add_eV": {"r²SCAN+rVV10": -0.02}}, {"quantity": "largest rise", "definition": "Each method's own largest rise from one state to a later one, between the reactants and the products, among the states that it calculated. In r²SCAN+rVV10 it's from the adsorbed complex to the saddle.", "eV": {"r²SCAN+rVV10": 0.6, "HSE06-D3(BJ)": 0.82, "rev-vdW-DF2": 0.43, "RPBE": 0.71}, "agreement": "The slab's 3 methods with dispersion span 0.39 eV, or 65% of r²SCAN+rVV10's value.", "zero_point_term_to_add_eV": {"r²SCAN+rVV10": -0.01}}, {"quantity": "adsorption energy", "definition": "The energy of the adsorbed complex less that of the reactants apart. It's negative where the gas binds, before it reacts. Only places near the reacting sites were searched.", "eV": {"r²SCAN+rVV10": -0.28, "HSE06-D3(BJ)": -0.27, "rev-vdW-DF2": -0.28, "RPBE": 0.1}, "agreement": "The slab's 3 methods with dispersion agree on the sign, and span 0.01 eV, or 4% of r²SCAN+rVV10's value. RPBE, without dispersion, has the opposite sign to r²SCAN+rVV10.", "zero_point_term_to_add_eV": {"r²SCAN+rVV10": 0.02}}, {"quantity": "reaction energy", "definition": "The energy of the path's end less that of the reactants apart. It's negative where the step releases energy. The product is the minimum in which this path ends, and may not be the lowest.", "eV": {"r²SCAN+rVV10": -0.76, "HSE06-D3(BJ)": -0.69, "rev-vdW-DF2": -0.82, "RPBE": -0.17}, "agreement": "The slab's 3 methods with dispersion agree on the sign, and span 0.13 eV, or 17% of r²SCAN+rVV10's value. RPBE, without dispersion, has the same sign as r²SCAN+rVV10.", "zero_point_term_to_add_eV": {"r²SCAN+rVV10": 0.03}}], "rate_constants": {"about": "log₁₀ of rates in s⁻¹ over one saddle at one site, by harmonic transition-state theory. Each takes its method's energies, and r²SCAN+rVV10's quantum vibrations of the atoms that the zero-point terms cover, with those under 50 cm⁻¹ raised to that. The spread is that of the methods with dispersion. It isn't the whole error, since tunnelling, other paths, anharmonic motion and the other atoms' entropy are left out. None is given where a barrier is too low for the theory, or from a molecule that the method binds by under 3kT. They haven't been checked against measurements, and aren't rates of growth or etching.", "tables": [{"of": "From the gas over the saddle. It's for a free site and an ideal gas at 1 Torr, and holds while adsorbed molecules mostly desorb again. None is given where they would mostly fill the site.", "rates": [{"celsius": 25, "log10_per_second": {"r²SCAN+rVV10": -3.4, "HSE06-D3(BJ)": -7.4, "rev-vdW-DF2": -0.6, "RPBE": -10.1}, "spread_in_decades": 6.8}, {"celsius": 250, "log10_per_second": {"r²SCAN+rVV10": -0.8, "HSE06-D3(BJ)": -3.0, "rev-vdW-DF2": 0.8, "RPBE": -4.6}, "spread_in_decades": 3.8}, {"celsius": 600, "log10_per_second": {"r²SCAN+rVV10": 0.8, "HSE06-D3(BJ)": -0.6, "rev-vdW-DF2": 1.7, "RPBE": -1.5}, "spread_in_decades": 2.3}]}, {"of": "From the adsorbed complex over the saddle. The molecule can desorb instead, so this doesn't rank gases by how readily they react.", "rates": [{"celsius": 25, "log10_per_second": {"r²SCAN+rVV10": 2.4, "HSE06-D3(BJ)": -1.4, "rev-vdW-DF2": 5.3, "RPBE": null}, "spread_in_decades": 6.7}, {"celsius": 250, "log10_per_second": {"r²SCAN+rVV10": 6.7, "HSE06-D3(BJ)": 4.6, "rev-vdW-DF2": 8.4, "RPBE": null}, "spread_in_decades": 3.8}, {"celsius": 600, "log10_per_second": {"r²SCAN+rVV10": 9.0, "HSE06-D3(BJ)": 7.7, "rev-vdW-DF2": 10.0, "RPBE": null}, "spread_in_decades": 2.3}]}, {"of": "Backwards from the path's end over the saddle.", "rates": [{"celsius": 25, "log10_per_second": {"r²SCAN+rVV10": -5.5, "HSE06-D3(BJ)": -8.3, "rev-vdW-DF2": -3.7, "RPBE": -2.1}, "spread_in_decades": 4.6}, {"celsius": 250, "log10_per_second": {"r²SCAN+rVV10": 2.3, "HSE06-D3(BJ)": 0.7, "rev-vdW-DF2": 3.4, "RPBE": 4.3}, "spread_in_decades": 2.7}, {"celsius": 600, "log10_per_second": {"r²SCAN+rVV10": 6.5, "HSE06-D3(BJ)": 5.5, "rev-vdW-DF2": 7.1, "RPBE": 7.6}, "spread_in_decades": 1.6}]}]}, "states": {"about": "All of these are r²SCAN+rVV10's, unless a key names another method. An atom's number is its place in the cell, and a bonded neighbour is any atom within about 1.3 times the sum of the covalent radii, which at a saddle can be a mere contact. Energies count from the surface before the step, with any arriving gas far away. An imaginary wavenumber is from DFT's curvature along a direction that the optimiser's model gave, so its size is a lower limit. Stiff vibrations are the harmonic ones above 1300 cm⁻¹, of the atoms around the reacting bonds alone. Bader's charges are left out where their basins were doubtful, and on a slab with covalent bonds between like atoms, where their signs can mislead. Löwdin's are on another scale, and are too positive by the electrons that their orbitals miss, as their mean shows. A slab's gap and edges are those of the whole thin slab at its k-points, surface states and underside included, so they aren't the material's own. Those points omit Γ, so they can overstate even the slab's gap, and serve only to compare states. Where a molecule has no bound empty level, its LUMO is a state of its box. The dipole is the whole cell's, and is positive where its positive end is on top.", "in_order": [{"state": "the surface before the step", "is": "a minimum", "stiff_vibrations_per_cm": [2050, 2052], "bonded_neighbours_Å": {"Ge49": "Cl84 2.21, Ge57 2.43, Ge55 2.43, Ge45 2.44"}, "loewdin_charges_e": {"Ge49": 0.31, "mean of all atoms": 0.03}, "gap_eV": {"r²SCAN+rVV10": 2.13, "HSE06-D3(BJ)": 2.49}, "band_edges_from_the_vacuum_eV": {"r²SCAN+rVV10": {"highest_filled": -5.2, "lowest_empty": -3.07}, "HSE06-D3(BJ)": {"highest_filled": -5.37, "lowest_empty": -2.89}}, "dipole_e_Å": -0.17}, {"state": "the arriving gas", "is": "a molecule of Cl₂", "lengths_Å": {"Cl85–Cl86": 1.99}, "bonded_neighbours_Å": {"Cl85": "Cl86 1.99", "Cl86": "Cl85 1.99"}, "loewdin_charges_e": {"Cl85": 0.05, "Cl86": 0.05, "mean of all atoms": 0.05}, "homo_lumo_gap_eV": {"r²SCAN+rVV10": 3.47, "HSE06-D3(BJ)": 4.75}}, {"state": "the adsorbed complex", "is": "a minimum off the path, the lowest that was found with the gas whole, which may lie at another site", "energy_eV": -0.28, "lengths_Å": {"Cl85–Cl86": 2.02, "Cl85–Cl84": 2.9, "Cl85–Ge57": 3.54}, "stiff_vibrations_per_cm": [2052, 2065], "bonded_neighbours_Å": {"Ge57": "H80 1.54, Ge51 2.43, Ge49 2.44, Ge40 2.44", "Cl84": "Ge49 2.23", "Cl85": "Cl86 2.02", "Cl86": "Cl85 2.02"}, "loewdin_charges_e": {"Ge57": 0.09, "Cl84": -0.25, "Cl85": 0.05, "Cl86": -0.01, "mean of all atoms": 0.03}, "gap_eV": {"r²SCAN+rVV10": 1.4, "HSE06-D3(BJ)": 2.07}, "dipole_e_Å": -0.28}, {"state": "the path's start", "is": "a minimum", "energy_eV": -0.24, "lengths_Å": {"Cl85–Cl86": 2.04, "Ge49–Cl85": 3.76}}, {"state": "the saddle", "is": "a saddle", "energy_eV": 0.32, "lengths_Å": {"Cl85–Cl86": 2.33, "Ge49–Cl85": 2.65}, "imaginary_wavenumber_per_cm": 81, "stiff_vibrations_per_cm": [2015, 2081], "bonded_neighbours_Å": {"Ge49": "Cl84 2.19, Cl85 2.65, Ge57 2.44, Ge45 2.53", "Cl85": "Cl86 2.33, Ge55 2.52, Ge49 2.65", "Cl86": "Cl85 2.33"}, "loewdin_charges_e": {"Ge49": 0.39, "Cl85": -0.01, "Cl86": -0.29, "mean of all atoms": 0.03}, "gap_eV": {"r²SCAN+rVV10": 0.92, "HSE06-D3(BJ)": 1.27}, "dipole_e_Å": -0.8, "other_bonds_since_the_reactants": "Ge55–Cl85 formed"}, {"state": "the path's end", "is": "a minimum", "energy_eV": -0.76, "lengths_Å": {"Cl85–Cl86": 4.34, "Ge49–Cl85": 2.44}, "stiff_vibrations_per_cm": [2077, 2095], "bonded_neighbours_Å": {"Ge49": "Cl84 2.18, Cl85 2.44, Ge57 2.42, Ge45 2.50", "Cl85": "Ge55 2.28, Ge49 2.44", "Cl86": "Ge56 2.23"}, "loewdin_charges_e": {"Ge49": 0.47, "Cl85": -0.09, "Cl86": -0.33, "mean of all atoms": 0.03}, "gap_eV": {"r²SCAN+rVV10": 1.54, "HSE06-D3(BJ)": 1.93}, "dipole_e_Å": -0.43, "other_bonds_since_the_reactants": "Ge55–Cl85 and Ge56–Cl86 formed, and Ge37–Ge56 and Ge49–Ge55 parted"}]}, "structures": {"about": "Positions in Å of the reacting groups and the atoms that hold them, with the vacuum along +z. The minima and saddles are r²SCAN+rVV10's. The slab is periodic in its plane, so two bonded atoms may be printed a cell apart.", "the path's start": "Ge45 6.00 -0.01 13.21; Ge49 6.01 1.50 15.14; Ge55 3.96 2.81 15.16; Ge56 3.99 -2.85 15.21; Ge57 8.03 2.85 15.20; Cl84 6.00 0.21 16.93; Cl85 5.36 3.83 18.02; Cl86 6.74 4.10 19.49", "the saddle": "Ge45 5.94 0.05 13.25; Ge49 6.07 1.56 15.27; Ge55 3.72 3.01 15.27; Ge56 4.00 -2.86 15.23; Ge57 8.13 2.87 15.21; Cl84 6.15 0.03 16.84; Cl85 5.41 3.35 17.11; Cl86 6.31 4.54 18.90", "the path's end": "Ge45 5.82 -0.14 13.20; Ge49 6.41 1.23 15.20; Ge55 3.39 3.23 15.20; Ge56 4.00 -3.59 16.24; Ge57 8.19 2.87 15.15; Cl84 6.67 -0.10 16.90; Cl85 5.07 2.68 16.64; Cl86 3.97 6.59 18.16"}, "notes_on_the_results": {"doubts": ["By the path's end, Ge37–Ge56 and Ge49–Ge55 parted too. The search didn't ask for that, and the energies include it."]}, "run_times": ["r²SCAN+rVV10 relaxation, with the learned potential PET-MAD choosing the steps, 8 runs (84 to 86 atoms): 64 to 304 s each on 16 vCPUs (AMD EPYC, Intel Xeon).", "r²SCAN+rVV10 single point, with a search for lower electronic states, 11 runs (84 to 86 atoms): 135 to 328 s each on 16 vCPUs (AMD EPYC 9755, Intel Xeon, Intel Xeon 6975P-C).", "search for the step's paths with the learned potential PET-MAD and D3(BJ), 2 runs (86 atoms): 2,813 to 2,939 s each on 16 vCPUs (AMD EPYC, Intel Xeon).", "starts for a second search with the learned potential PET-MAD and D3(BJ), 2 runs (86 atoms): 310 to 327 s each on 8 vCPUs (AMD EPYC, Intel Xeon).", "searches for saddles and their ends with a learned potential, and not DFT, 2 runs (86 atoms): 51 to 168 s each on one shared H100.", "search for the lowest product with the learned potential PET-MAD and D3(BJ) (86 atoms): 317 s on 16 vCPUs (AMD EPYC).", "r²SCAN+rVV10 relaxation of a molecule in the DFT code, with the learned potential PET-MAD choosing the steps (2 atoms): 10 s on 8 vCPUs (AMD EPYC).", "r²SCAN+rVV10 single point of a molecule in the DFT code, with a search for lower electronic states (2 atoms): 13 s on 8 vCPUs (AMD EPYC).", "rev-vdW-DF2 single point of a molecule in the DFT code, with a search for lower electronic states (2 atoms): 9 s on 8 vCPUs (AMD EPYC).", "RPBE single point of a molecule in the DFT code, with a search for lower electronic states (2 atoms): 5 s on 8 vCPUs (AMD EPYC).", "HSE06-D3(BJ) single point of a molecule in the DFT code, with a search for lower electronic states (2 atoms): 9 s on 8 vCPUs (AMD EPYC).", "ωB97M-V single point of a molecule in the DFT code, with a search for lower electronic states (2 atoms): 19 s on 8 vCPUs (AMD EPYC).", "rev-vdW-DF2 single point, with a search for lower electronic states, 3 runs (84 to 86 atoms): 90 to 113 s each on 16 vCPUs (AMD EPYC, Intel Xeon).", "RPBE single point, with a search for lower electronic states, 3 runs (84 to 86 atoms): 77 to 205 s each on 16 vCPUs (AMD EPYC, AMD EPYC 9755, Intel Xeon).", "HSE06-D3(BJ) single point, with a search for lower electronic states, 3 runs (84 to 86 atoms): 21 to 25 s each on one H100.", "ωB97M-V single point, with a search for lower electronic states, 2 runs (84 to 86 atoms): 54 to 56 s each on one H100.", "r²SCAN+rVV10 force constants by finite differences in the DFT code, 6 runs (84 to 86 atoms): 1,399 to 2,859 s each on 16 vCPUs (AMD EPYC 9755, Intel Xeon 6975P-C, Intel Xeon Platinum 8488C).", "r²SCAN+rVV10 force constants by finite differences in the DFT code (2 atoms): 23 s on 8 vCPUs (AMD EPYC).", "single points on a second search's paths with the learned potential PET-MAD and D3(BJ) (86 atoms): 37 s on 4 vCPUs (Intel Xeon).", "r²SCAN+rVV10 search for saddles and their ends in the DFT code, with the learned potential PET-MAD choosing the steps (86 atoms): 7,097 s on 16 vCPUs (Intel Xeon).", "rev-vdW-DF2 single points on 3 structures in the DFT code, with a search for lower electronic states (86 atoms): 384 s on 16 vCPUs (Intel Xeon).", "RPBE single points on 3 structures in the DFT code, with a search for lower electronic states (86 atoms): 328 s on 16 vCPUs (AMD EPYC).", "HSE06-D3(BJ) single points on 3 structures in the DFT code, with a search for lower electronic states (86 atoms): 94 s on one H100.", "search for open lines to the bond with the learned potential PET-MAD and D3(BJ) (86 atoms): 261 s on 16 vCPUs (Intel Xeon).", "search for an intact product with the learned potential PET-MAD and D3(BJ) (86 atoms): 468 s on 16 vCPUs (AMD EPYC)."]}